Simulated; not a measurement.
{"formula": "PbNpBr6", "space_group": "C2/m", "property": "magnetic ground state among collinear orders", "method": {"name": "r²SCAN+rVV10", "program": "dft", "known_error": "On compounds of Ce, Yb and the actinides in our tests, it told rightly whether a magnet has a net moment or is an antiferromagnet in 29 of 41, and gave moments to 30 of 43 that have no magnetic order."}, "notes": ["The moments are spins alone, and a site's is that within a sphere whose radius is about 0.4 of its atom's shortest bond.", "A label such as Br2 counts that element's sites, in the structure's order.", "The values with spin–orbit coupling rest on a further run, with no atom moved and the spins started along c. All the others leave it out. A small change in an actinide's spin doesn't show that the coupling matters little.", "A partly filled 5f shell has several states in r²SCAN, and a calculation can end in one that is up to 0.1 eV per atom above the lowest, with another gap and another ranking of the magnetic orders.", "The moments on neptunium are the spins alone, without the orbital moment, which opposes the spin and is usually as large or larger. The real moments on neptunium, and their order, may be quite different, or they may vanish.", "r²SCAN puts the filled 5f levels of neptunium too high and the empty ones too low, so the real gap may be much wider than r²SCAN's, as it was by 1.5 to 2 eV in our tests of three dioxides."], "caution": "Some of these results are doubtful; see the notes after them.", "structure": {"cell": {"a": 7.202, "b": 11.57, "c": 7.105, "beta": 106.58}, "sites": [["Pb", "2a", 0, 0, 0], ["Np", "2d", 0, 0.5, 0.5], ["Br", "4i", 0.243, 0, 0.7209], ["Br", "8j", 0.2197, 0.3322, 0.7424]], "relaxed_in": "r²SCAN+rVV10", "starting_structure": "a calculated one from the Alexandria database"}, "values": {"magnetic_order": "ferromagnetic", "kind_of_order_is_decided_in_this_method": false, "net_moment_μB_per_formula_unit": 3.0, "magnetisation_T": 0.12, "site_moments_μB": {"Np": 2.97, "Br2": -0.03}, "with_spin_orbit": {"sizes_of_spin_moments_μB": {"Np": 2.82}, "net_spin_moment_μB_per_formula_unit": 2.88}, "without_it_on_the_same_k_points": {"sizes_of_spin_moments_μB": {"Np": 2.97}, "net_spin_moment_μB_per_formula_unit": 3.0}, "list_of_orders": [{"order": "spins opposed in all of the Np–Np pairs at 6.79 Å and half at 7.17 Å", "energy_meV_per_magnetic_atom": -1.3}, {"order": "spins opposed in none of the Np–Np pairs at 6.79 Å and half at 7.17 Å", "energy_meV_per_magnetic_atom": -1.3}, {"order": "spins opposed in half of the Np–Np pairs at 6.79 Å and half at 7.17 Å", "energy_meV_per_magnetic_atom": -1.1}, {"order": "spins opposed in all of the Np–Np pairs at 6.79 Å and none at 7.17 Å", "energy_meV_per_magnetic_atom": -0.3}, {"order": "parallel spins", "energy_meV_per_magnetic_atom": 0}]}, "ground_state": {"method": "r²SCAN+rVV10", "program": "dft", "energy_above_hull_meV_per_atom": 6}, "notes_on_the_results": {"notes": ["A run with spin–orbit coupling can settle in several states, so it was started both afresh and from the saved density of a run without the coupling. The start from the density gives the values with the coupling, since it ended 153 meV per Np atom below the fresh start, which had a gap of 1.03 eV. These starts can't rule out a still lower state. Each run that read the density was on the DFT code, and its time includes a repeat of the run that saved it.", "By their coarse meshes of k-points, the list's energies can be several meV off.", "The magnetic order is undecided, since the orders that were compared may have ended in different structures or states. The values are for the one that ends lowest.", "This is the lowest state found from 11 collinear starts. The list's distances and energies, per Np, are from rougher runs with fewer k-points, on the structure relaxed from parallel spins. With the two compared states relaxed and with the full k-points, the best other state lies 160 meV per Np higher. The list leaves out further states, from −0.2 up.", "The spins lie far apart for so large a coupling. So the final difference probably comes from a distortion or a state that only one of the orders reached."]}}